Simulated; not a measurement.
{"material": "amorphous As₁₈Ge₁₄Ga₆Se₆₂", "nominal_atomic_percent": {"As": 18.0, "Ga": 6.0, "Ge": 14.0, "Se": 62.0}, "how_its_cells_were_made": "A learned potential (a NEP) cooled 6 melts of about 100 atoms (starting temperature 1200 K) at 0.7 K/ps, under 0.3 GPa, and another, PET-MAD, annealed them. VASP, in r²SCAN+rVV10 without spin, then relaxed each glass's atoms and volume at 0 K. The melts were cooled under a load, which was chosen to bring six trial glasses near their measured densities. So fast a quench leaves more disorder than a real glass has, and the composition may really crystallise or unmix.", "cell": "Number 4 of 6. One cell's values scatter about the glass's.", "atoms_in_the_cell": {"As": 18, "Ga": 6, "Ge": 14, "Se": 62}, "structure": {"method": "A learned potential's quench, last relaxed in r²SCAN+rVV10 by our DFT code.", "cubic_cell_side_angstrom": 14.488, "positions_angstrom": {"As": [[9.6, 7.88, 2.52], [1.81, 4.82, 2.97], [7.57, 5.34, 13.73], [4.26, 4.68, 0.32], [3.72, 14.21, 7.36], [3.71, 13.74, 4.86], [11.82, 7.14, 3.39], [6.64, 6.75, 4.58], [5.15, 1.1, 1.02], [10.18, 12.41, 2.31], [10.07, 1.64, 0.45], [13.81, 3.73, 6.64], [14.24, 9.9, 4.74], [13.49, 12.77, 10.27], [9.7, 1.82, 9.51], [10.2, 8.71, 8.26], [5.16, 12.24, 12.58], [3.27, 13.87, 0.74]], "Ga": [[11.73, 5.28, 8.65], [1.81, 7.23, 5.23], [9.76, 12.34, 9.03], [11.73, 10.31, 11.57], [0.68, 5.21, 10.72], [14.35, 7.59, 1.56]], "Ge": [[0.56, 0.81, 8.56], [11.57, 1.11, 3.28], [10.57, 3.45, 12.29], [2.25, 7.06, 13.18], [7.68, 8.84, 5.44], [7.04, 13.32, 7.89], [3.28, 3.19, 9.6], [4.55, 9.35, 4.23], [13.35, 13.38, 5.37], [0.6, 0.46, 2.8], [6.4, 2.52, 8.21], [13.24, 7.89, 12.37], [7.34, 12.66, 0.75], [5.78, 7.7, 12.55]], "Se": [[7.63, 7.74, 14.03], [12.65, 11.05, 6.0], [14.19, 5.49, 8.48], [8.63, 5.93, 3.56], [2.25, 7.05, 10.84], [12.8, 5.83, 1.58], [9.77, 9.38, 4.42], [10.39, 6.86, 9.78], [13.4, 5.54, 12.33], [13.59, 9.2, 10.47], [6.04, 5.48, 11.81], [4.04, 4.03, 2.62], [4.93, 12.26, 8.08], [14.14, 7.9, 5.98], [13.61, 2.31, 3.23], [12.1, 12.58, 12.19], [4.68, 2.56, 13.69], [1.87, 5.0, 14.33], [12.03, 2.67, 13.99], [3.68, 8.37, 6.18], [8.75, 12.06, 6.86], [1.51, 1.03, 0.68], [3.19, 13.62, 12.85], [5.54, 7.79, 2.73], [9.34, 11.57, 0.15], [9.66, 10.19, 10.19], [8.08, 13.33, 2.93], [11.7, 3.25, 10.17], [2.99, 10.73, 3.09], [1.58, 13.21, 7.93], [11.37, 8.8, 13.42], [6.85, 0.17, 14.03], [10.9, 14.14, 4.93], [13.95, 12.9, 2.87], [11.51, 4.51, 6.41], [3.82, 10.55, 11.52], [2.03, 0.98, 4.62], [6.84, 0.82, 6.58], [9.01, 1.73, 11.84], [1.84, 3.23, 11.41], [14.41, 0.47, 10.83], [5.12, 4.06, 6.94], [5.15, 1.77, 10.09], [9.78, 5.6, 12.83], [13.03, 1.64, 7.52], [1.99, 7.31, 2.71], [2.16, 4.88, 5.33], [6.3, 10.72, 5.01], [7.93, 8.18, 7.72], [0.55, 8.63, 13.92], [12.87, 9.23, 2.63], [9.88, 2.63, 2.65], [8.36, 3.69, 8.79], [11.84, 13.36, 8.56], [2.33, 11.81, 5.08], [4.08, 8.11, 14.16], [7.97, 13.69, 10.04], [11.55, 14.28, 1.2], [5.6, 9.26, 10.74], [2.05, 2.45, 7.71], [5.46, 11.27, 0.36], [4.16, 5.25, 8.76]]}}, "density": {"method": "The volume that VASP's r²SCAN+rVV10 gave after the learned potential's quench.", "known_error": "It was about 4% under the measured density in 32 chalcogenide glasses and films.", "g_per_cm3": 4.19}, "thermal_conductivity": {"method": "Calculated by the harmonic theory of Allen and Feldman, in r²SCAN+rVV10 without spin, by our plane-wave PAW DFT code. That relaxed the cell's atoms again at its volume, to 0.003 eV/Å, and found its force constants by perturbation theory, at 420 eV and Γ. They were interpolated to 4×4×4 wavevectors, with the long-ranged forces of the Born charges. A mode's diffusivity sums its couplings to the others by the heat flux, and we gave that sum's delta function a Gaussian's standard deviation of 0.41 meV, which is four spacings of the lower half of the modes. The modes have Bose–Einstein statistics, and the structure is frozen at every temperature. Anharmonicity, the long free paths of sound waves, any electrons' heat and a film's interfaces are left out.", "known_error": "It usually reads low, and it failed its check on changes. For about 35 chalcogenide glasses and films at room temperature, it gave a median of about 0.75 of the measured value, and 0.6 to 1.15 for eight in ten. Most bulk selenides read about 0.7, as did Ge₂Sb₂Te₅, the best-measured film, while one laboratory's films and two Te-rich glasses mostly read high. It followed the changes among bulk Ge–Ga–Se glasses, but among like tellurides it did worse than assuming none. Other temperatures are unchecked, and many such glasses soften or crystallise below 600 K.", "at_300_k_w_per_m_k": 0.148, "along_x_y_and_z_at_300_k_w_per_m_k": [0.185, 0.155, 0.105], "by_temperature_w_per_m_k": {"100 K": 0.131, "150 K": 0.14, "200 K": 0.145, "250 K": 0.147, "300 K": 0.148, "400 K": 0.15, "500 K": 0.15, "600 K": 0.151}}, "dielectric_response": {"method": "Perturbation theory in r²SCAN+rVV10 by our DFT code, on one shifted k-point, with the ions' part from the harmonic modes at Γ. One soft mode can dominate that part in a cell.", "known_error": "These weren't checked against measurements, and defect levels in a quenched cell's gap can inflate them. In 99 chalcogenide cells the electronic constant was a median 6% above that of a method in VASP, and the static one 9%.", "electronic_dielectric_constant": 6.4, "static_dielectric_constant": 8.94, "mean_born_charges_e": {"As": 1.44, "Ga": 2.43, "Ge": 2.34, "Se": -1.18}}, "run_times": ["r²SCAN+rVV10 relaxation, perturbation theory with a field and Allen–Feldman sums in our DFT code (100 atoms): 3,455 s on 16 vCPUs (AMD EPYC)."]}